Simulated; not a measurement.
{"formula": "MnInF3", "space_group": "P-1", "property": "surface energy and band edges", "of": {"face": "(0 1 0)", "termination": "F, with In at 0.71 Å beneath it as cut"}, "method": {"name": "r²SCAN+U+rVV10 (U = 1.7 eV on Mn) on a slab, with HSE06 for the band edges that are marked so", "program": "dft", "known_error": "Magnets with a gap are untested, and on ten faces of other crystals ionisation energies were on average 0.8 eV too low in r²SCAN and 0.4 eV off in HSE06, and up to 1.7 and 1.1 too low. No slab in those tests had a U."}, "notes": ["The slab was started in the crystal's magnetic order, and no other was tried at the face.", "The moments are sizes, for each element's outermost atoms, however deep those lie. Each is within a sphere whose radius is about 0.4 of its atom's shortest bond, so a change in that bond at the face changes the value by that alone.", "The cut breaks 6.8 Mn–F (2.12 Å) bonds per nm², for the two new faces together.", "With a U, the d or f electrons at a face may have several states, and no other was sought.", "The slab is bare and stoichiometric. A learned potential (PET-OMat) chose its cut and starting positions, from which r²SCAN+U+rVV10 relaxed it, with its middle held. A reconstruction may have been missed.", "The remaining notes are on the crystal's structure and ground state.", "In our tests on five chlorides and bromides, the gap in r²SCAN with a U was up to 1.5 eV too narrow. We have tested no fluoride, whose gap may be several eV too narrow.", "r²SCAN+U+rVV10 can choose the wrong magnetic order, or give one to a crystal that really has none."], "caution": "Some of these results are doubtful; see the notes after them.", "values": {"surface_energy_J_per_m2": 0.36, "ionisation_energy_eV": 4.56, "electron_affinity_eV": 3.02, "ionisation_energy_hse06_eV": 4.67, "electron_affinity_hse06_eV": 2.62, "gap_at_face_eV": 1.54, "tensile_surface_stress_averaged_over_directions_N_per_m": 0.6, "outer_atoms_move_out_from_slab_middle_A": {"F": -0.2}, "moment_within_spheres_of_topmost_atoms_μB": {"Mn": 4.06}, "their_moment_within_spheres_in_the_crystal_μB": {"Mn": 4.22}}, "structure": {"cell": {"a": 4.272, "b": 5.878, "c": 6.909, "alpha": 98.72, "beta": 92.99, "gamma": 109.55}, "sites": [["Mn", "2i", 0.1203, 0.2687, 0.4209], ["In", "2i", 0.3852, 0.7628, 0.1047], ["F", "2i", 0.0489, 0.893, 0.3295], ["F", "2i", 0.0711, 0.3636, 0.146], ["F", "2i", 0.3416, 0.6496, 0.554]], "relaxed_in": "r²SCAN+U+rVV10 (U = 1.7 eV on Mn)", "starting_structure": "a calculated one from the Alexandria database", "slab": {"atoms": 60, "thickness_A": 16.3, "surface_cell": {"a": 8.54, "b": 7.93, "gamma": 119.6}}}, "ground_state": {"method": "r²SCAN+U+rVV10", "program": "dft", "energy_above_hull_meV_per_atom": 88, "magnetic_order": "antiferromagnetic"}, "notes_on_the_results": {"notes": ["The surface stress isn't converged with thickness: a thinner slab gives 0.2 N/m.", "Another cut of this face gives 0.43 J/m².", "The remaining notes are on the crystal's structure and ground state.", "The crystal's relaxation began in space group C2/m with 10 atoms in the primitive cell, and didn't keep that symmetry.", "Another structure of this formula, one from the Materials Project in space group R3m, lies 33 meV per atom below the crystal."]}, "run_times": {"this_property": ["The learned potential PET-OMat, first guess at the structure, which DFT may not use (20 atoms): 12 s on 4 vCPUs (AMD EPYC).", "The learned potential PET-OMat, screening and relaxations of candidate slabs, 4 runs: from 1.7 min (at most 96 atoms, 1 face) to 6.9 min (at most 96 atoms, 12 faces) on 16 vCPUs (AMD EPYC), summing to 15 min.", "r²SCAN+U+rVV10 relaxation in a fixed cell, 9 runs (6 k-points, spin-polarised, cell with vacuum): from 34 s (40 atoms, 7 steps) to 2.1 min (100 atoms, 8 steps) on 16 vCPUs (AMD EPYC), summing to 10 min.", "r²SCAN+U+rVV10 single point, 16 runs (spin-polarised): from 8 s (20 atoms, 45 k-points) to 89 s (100 atoms, 8 k-points, cell with vacuum) on 16 vCPUs (AMD EPYC), summing to 8.5 min.", "r²SCAN+U+rVV10 single point with band energies, 5 runs (spin-polarised): from 9 s (20 atoms, 36 k-points, bands at 1 k-point) to 4.2 min (100 atoms, 8 k-points, bands at 22 k-points, cell with vacuum) on 16 vCPUs (AMD EPYC), summing to 9.2 min.", "HSE06 single point with band energies (20 atoms, 36 k-points, bands at 3 k-points, spin-polarised): 58 s on 16 vCPUs (AMD EPYC).", "HSE06 single point, 4 runs (spin-polarised, cell with vacuum): from 64 s to 3.3 min (both of those: 40 atoms, 4 k-points) on 16 vCPUs, summing to 8.8 min.", "Together these used 14 vCPU-hours.", "These runs were for 5 cuts of its faces together."]}}